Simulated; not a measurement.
{"formula": "AmBS3", "space_group": "Pna2_1", "property": "relaxed structure and formation energy", "method": {"name": "r²SCAN", "program": "dft", "known_error": "On compounds of Pa to Cm in our tests, with or without rVV10, it missed over 50 measured formation enthalpies by 0.07 to 0.08 eV per atom and 147 volumes by 2.2% on average."}, "notes": ["DFT took every step of the relaxation. No distortion of lower symmetry was looked for, except any that an order of spins or orbitals brings, so the crystal may be unstable against one.", "The values with spin–orbit coupling rest on a further run, with no atom moved and the spins started along c. All the others leave it out. With Pa to Cm we haven't tested the coupling's effect on the formation energy against measurement, and it can differ much between functionals and between programs.", "The hull is built from a list of measured and predicted phases of these elements, in the same method. Most of those were relaxed by a learned potential and then loosely by DFT, which in a few left the potential's cell as it was.", "In our tests the cohesive energies of Th to Cm missed by up to 1 eV per atom.", "The density takes Am's mass number as 243.", "A label such as S1 counts that element's sites, in the structure's order.", "Our list of phases has no other structure of this formula, so none was compared.", "Nearly all the compounds of Am from which the hull is built are copies of like elements' compounds, so a missing competing phase is likelier than usual.", "A partly filled 5f shell has several states in r²SCAN, and a calculation can end in one that is up to 0.1 eV per atom above the lowest, with another gap and another ranking of the magnetic orders. In our tests against measurement, r²SCAN bound trivalent americium too weakly, by about 0.8 eV for each Am atom, and tetravalent by 0.4. So it can make americium divalent where it really isn't.", "The moments on americium are the spins alone, without the orbital moment. In trivalent americium, the usual kind, the orbital moment cancels the spin, so americium may really have no moment.", "Americium has no stable isotope, so this crystal is radioactive.", "r²SCAN can give a metal moments that are too large, or that the real one lacks, and can choose the wrong order."], "caution": "Some of these results are doubtful; see the notes after them.", "values": {"formation_energy_eV_per_atom": -1.228, "energy_above_hull_meV_per_atom": 33, "cohesive_energy_eV_per_atom": 4.7, "band_gap_eV": 0.0, "states_at_fermi_level_per_eV_per_atom": 0.16, "unenhanced_sommerfeld_coefficient_mJ_per_K2_per_mol_of_atoms": 0.38, "density_g_per_cm3": 5.78, "volume_Å3_per_atom": 20.13, "magnetic_order": "ferromagnetic", "kind_of_order_is_decided_in_this_method": true, "net_moment_μB_per_formula_unit": 6.0, "formation_energy_with_spin_orbit_eV_per_atom": -1.245, "band_gap_with_spin_orbit_eV": 0.0, "states_at_fermi_level_with_spin_orbit_per_eV_per_atom": 0.41, "dimensions_of_bonding": 3, "is_polar": true, "nearest_neighbours_Å": {"B–S": 1.8, "Am–S": 2.87}, "neighbours": {"Am": "9 S at 2.87 to 3.18 Å", "B": "3 S (1 at 1.80 and 2 at 1.82 Å)", "S1": "1 B at 1.80 Å and 3 Am (1 at 3.00, 1 at 3.13 and 1 at 3.18 Å)", "S2": "1 B at 1.82 Å and 3 Am (1 at 2.87, 1 at 2.89 and 1 at 3.02 Å)", "S3": "1 B at 1.82 Å and 3 Am (1 at 2.87, 1 at 2.96 and 1 at 3.04 Å)"}, "shortest_distances_of_other_pairs_Å": {"Am–B": 3.23}, "lowest_mixture_of_other_formulas": [{"formula": "Am3S4", "space_group": "I-43d", "share_of_atoms": 0.467, "formation_energy_eV_per_atom": -2.149, "structure_is_by_analogy": true}, {"formula": "B2S3", "space_group": "Cm", "share_of_atoms": 0.333, "formation_energy_eV_per_atom": -0.5, "structure_is_from": "our own calculations"}, {"formula": "BS2", "space_group": "P2_1/c", "share_of_atoms": 0.2, "formation_energy_eV_per_atom": -0.458}], "energy_above_that_mixture_meV_per_atom": 33}, "structure": {"cell": {"a": 7.716, "b": 5.886, "c": 8.865}, "sites": [["Am", "4a", 0.117, 0.0827, 0], ["B", "4a", 0.1503, 0.5998, 0.1716], ["S", "4a", -0.0068, 0.4065, 0.5121], ["S", "4a", 0.1703, 0.8421, 0.2971], ["S", "4a", 0.1965, 0.8705, 0.7048]], "relaxed_in": "r²SCAN", "before_relaxation": {"source": "a guess, made by putting other elements into another crystal's structure, with its cell estimated from like compounds, by learned potentials and a fit to DFT's volumes", "space_group": "Pna2_1", "cell": {"a": 7.38, "b": 6.07, "c": 8.855}, "sites": [["Am", "4a", 0.1175, 0.0632, 0], ["B", "4a", 0.144, 0.5992, 0.1699], ["S", "4a", 0.0037, 0.3882, 0.509], ["S", "4a", 0.1735, 0.8322, 0.2973], ["S", "4a", 0.2053, 0.8651, 0.6988]]}}, "notes_on_the_results": {"notes": ["The states at the Fermi level are averaged over about 0.1 eV. Its bands overlap so little that this average may be what gives it most of them, so they and the Sommerfeld coefficient are only rough.", "Through its 9 S, Am shares faces with 2 Am, edges with 2 Am and 3 B, and corners with 8 Am and 3 B. Through its 3 S, B shares edges with 3 Am, and corners with 3 Am.", "The formation energy is relative to distorted double hcp Am (antiferromagnetic in r²SCAN, unlike the real metal), α-rhombohedral B and orthorhombic S₈.", "The relaxed crystal is itself among the listed phases, one built by analogy with a form of SmBS₃.", "Any gap is under 0.05 eV, as the valence and conduction bands touch or nearly do. They are at most 0.04 eV apart. r²SCAN puts the filled 5f levels of americium too high and the empty ones too low, which can close a gap, and then makes its magnetic order unreliable.", "With spin–orbit coupling any gap is at most 0.02 eV.", "Its bands, in r²SCAN, touch or overlap only slightly, and that functional can close a real gap."]}, "run_times": {"relaxation_and_ground_state": ["r²SCAN single point (20 atoms, 24 k-points, spin-polarised): 2.7 min on 4 vCPUs (Intel Xeon).", "r²SCAN single point, 19 runs (spin-polarised): from 35 s (20 atoms, 72 k-points, light settings) to 8.0 min (40 atoms, 120 k-points) on 16 vCPUs, summing to 45 min.", "r²SCAN relaxation (20 atoms, 120 k-points, spin-polarised, 9 steps): 13 min on 16 vCPUs (Intel Xeon).", "r²SCAN single point with band energies, 3 runs (20 atoms, 240 k-points, spin-polarised): from 2.3 min (bands at 14 k-points) to 4.2 min (bands at 40 k-points) on 16 vCPUs (Intel Xeon), summing to 10 min.", "r²SCAN single point with density of states (20 atoms, 54 k-points, 432-point k-mesh for the density of states, spin-polarised): 87 s on 16 vCPUs (Intel Xeon).", "r²SCAN+SOC single point with density of states (20 atoms, 54 k-points, 432-point k-mesh for the density of states): 6.4 min on 16 vCPUs (AMD EPYC).", "r²SCAN+SOC single point with band energies (20 atoms, 54 k-points, bands at 21 k-points): 10 min on 16 vCPUs (Intel Xeon).", "Together these used 23 vCPU-hours."]}}